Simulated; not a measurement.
{"formula": "LaCrF7", "space_group": "P2_1/c", "property": "orbital make-up of the electronic states", "method": {"name": "r²SCAN+U (U = 1 eV on Cr), with Löwdin's projections of the states", "program": "our DFT code", "known_error": "In our tests on eleven compounds of Cr to Ni, VASP's U, which acts on other orbitals than our DFT code's, gave the d states 1 to 9 points more of the valence edge, in one made the lowest empty state another band's, and moved the d states' centre up by up to 0.4 eV and the anion's p down by up to 0.6 in the five where those were compared, while another choice of orbitals often changes a share by 10 to 60% of itself."}, "notes": ["Our DFT code projects the states on free atoms' orbitals, made orthogonal by Löwdin's method, and our own script averages over energy, so counts and shares are approximate.", "A shell's centre is the mean energy of the middle 80% of its filled states, over all its element's atoms, and its marks are the means around their 10% and 90% points. Its count includes its share of the bonds, so a formally empty shell has one too.", "What a shell has below the lowest energy that is counted, as in the 2s bands of N, O and F, is left out, so its count can be short.", "Energies are from the valence-band top, and states are counted down to −12 eV. A shell may have gaps between its marks, so its centre is a mean and needn't be a level. Weight in a distant band can pull a mark far out, and the centre too.", "The U lowers the filled states of the shell that it acts on and raises the empty ones, so these figures depend on its size.", "The shares of the highest filled and the lowest empty state are means over any states that are degenerate with them. Those within 0.3 eV can differ, since a flatter band nearby can outweigh that state.", "The rest of the states lies in shells that aren't named, such as most elements' outer s, or in no orbital, as between the atoms. Most metals' empty p shells aren't projected on, so their neighbours' counts and shares take in part of that weight.", "The d shell of La is wide enough to take in part of the neighbours' states, so its weight in the filled states can be too high.", "The f shell of La is empty in the free atom, so its count is mixed in from other states, and its weight in the filled states depends much on the projection.", "The remaining notes are on the crystal's structure and ground state.", "In our tests on five chlorides and bromides, the gap in r²SCAN with a U was up to 1.5 eV too narrow. We have tested no fluoride, whose gap may be several eV too narrow.", "r²SCAN+U can choose the wrong magnetic order, or give one to a crystal that really has none."], "caution": "The crystal's structure or ground state is in some doubt; see the notes after the results.", "structure": {"cell": {"a": 9.136, "b": 5.559, "c": 12.091, "beta": 118.16}, "sites": [["La", "4e", 0.1922, 0.2323, 0.2636], ["Cr", "4e", 0.2761, 0.7445, 0.0423], ["F", "4e", 0.034, 0.6165, 0.7227], ["F", "4e", 0.0527, 0.7363, 0.9545], ["F", "4e", 0.2638, 0.5627, 0.1627], ["F", "4e", 0.2683, 0.0208, 0.1263], ["F", "4e", 0.2882, 0.574, 0.4234], ["F", "4e", 0.2879, 0.0345, 0.4608], ["F", "4e", 0.4998, 0.7438, 0.1338]], "relaxed_in": "r²SCAN+U (U = 1 eV on Cr)", "starting_structure": "a guess, made by putting other elements into another crystal's structure, and relaxing or resizing it with learned potentials"}, "values": {"filled_shells": {"La 5d": {"electrons_per_atom": 0.8, "centre_eV": -3.29, "lower_mark_eV": -4.9, "upper_mark_eV": -1.8}, "La 4f": {"electrons_per_atom": 0.2, "centre_eV": -2.49, "lower_mark_eV": -4.3, "upper_mark_eV": -1.5}, "Cr 3d": {"electrons_per_atom": 3.6, "centre_eV": -3.28, "lower_mark_eV": -5.1, "upper_mark_eV": -0.1}, "F 2p": {"electrons_per_atom": 5.5, "centre_eV": -2.77, "lower_mark_eV": -4.6, "upper_mark_eV": -1.5}}, "shares_within_0.3_eV_of_the_valence_band_top_percent": {"Cr 3d": 53, "F 2p": 42, "La 5d": 1, "the rest": 4}, "shares_within_0.3_eV_of_the_conduction_band_bottom_percent": {"Cr 3d": 69, "F 2p": 27, "La 5d": 1, "the rest": 4}, "shares_of_the_highest_filled_state_percent": {"Cr 3d": 52, "F 2p": 45, "the rest": 3}, "shares_of_the_lowest_empty_state_percent": {"Cr 3d": 69, "F 2p": 25, "La 5d": 1, "the rest": 4}, "other_spins_edge_below_the_valence_band_top_eV": 1.31, "other_spins_edge_above_the_conduction_band_bottom_eV": 1.48, "top_and_bottom_have_opposite_spins": false}, "ground_state": {"method": "r²SCAN+U", "program": "our DFT code", "energy_above_hull_meV_per_atom": 0, "magnetic_order": "ferromagnetic", "kind_of_order_is_decided_in_this_method": false}, "notes_on_the_results": {"notes": ["The remaining notes are on the crystal's structure and ground state.", "The magnetic order is undecided, since the lowest states are too close to rank with confidence.", "The gap depends on the order: in r²SCAN+U and on the same k-points, another state, with opposed spins and no net moment, has a gap that is 0.09 eV wider.", "The electrons with a U may settle in several states, and this is the lowest that a search found in this cell."]}, "run_times": {"this_property": ["Our DFT code, r²SCAN+U single point with density of states (36 atoms, 45 k-points, 420-point k-mesh for the density of states, spin-polarised): 3.4 min on 16 vCPUs (AMD EPYC)."]}}